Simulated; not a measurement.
{"formula": "Ca6N3ICl2", "space_group": "P-3m1", "property": "relaxed structure and formation energy", "method": {"name": "r²SCAN", "program": "dft", "known_error": "On compounds other than oxides and halides in our tests, it missed measured formation enthalpies by 0.06 eV per atom and volumes by 1.6% on average. Its competing phases and elements may have used any of our builds. Put on one zero, their energies agreed within 0.13 meV per atom in nine of ten, but about one magnetic run in fifty ended in another state."}, "notes": ["A learned potential took the relaxation's first steps, and DFT finished it. No distortion of lower symmetry was looked for, except any that an order of spins or orbitals brings, so the crystal may be unstable against one.", "The values with spin–orbit coupling rest on a further run, with no atom moved. All the others leave it out.", "The hull is built from a list of measured and predicted phases of these elements, in the same method. Most of those were relaxed by a learned potential and then loosely by DFT, which in a few left the potential's cell as it was.", "A label such as Ca1 counts that element's sites, in the structure's order.", "The formation energy is relative to fcc Ca, N₂ molecules, solid I₂ and Cl₂ molecules.", "Our list of phases has no other structure of this formula, so none was compared.", "The gap in r²SCAN is typically 20 to 30% too narrow, by our tests.", "With spin–orbit coupling a gap in r²SCAN is usually too narrow, so it needn't be nearer the real one than the gap without."], "structure": {"cell": {"a": 3.705, "c": 20.395}, "sites": [["Ca", "2c", 0, 0, 0.2603], ["Ca", "2d", "1/3", "2/3", 0.0594], ["Ca", "2d", "1/3", "2/3", 0.6209], ["N", "1a", 0, 0, 0], ["N", "2d", "1/3", "2/3", 0.3197], ["I", "1b", 0, 0, 0.5], ["Cl", "2d", "1/3", "2/3", 0.8401]], "relaxed_in": "r²SCAN", "before_relaxation": {"source": "a calculated one, made by putting other elements into a structure from the Materials Project or the Crystallography Open Database and relaxing it with the learned potential PET-OMat", "space_group": "P-3m1", "cell": {"a": 3.725, "c": 20.648}, "sites": [["Ca", "2c", 0, 0, 0.2608], ["Ca", "2d", "1/3", "2/3", 0.0593], ["Ca", "2d", "1/3", "2/3", 0.6207], ["N", "1a", 0, 0, 0], ["N", "2d", "1/3", "2/3", 0.3202], ["I", "1b", 0, 0, 0.5], ["Cl", "2d", "1/3", "2/3", 0.8399]]}}, "values": {"formation_energy_eV_per_atom": -1.67, "energy_above_hull_meV_per_atom": 9, "cohesive_energy_eV_per_atom": 4.23, "band_gap_eV": 2.65, "gap_is_direct": false, "least_direct_gap_eV": 2.75, "density_g_per_cm3": 3.29, "volume_Å3_per_atom": 20.2, "magnetic_order": "none", "formation_energy_with_spin_orbit_eV_per_atom": -1.667, "band_gap_with_spin_orbit_eV": 2.43, "least_direct_gap_with_spin_orbit_eV": 2.75, "dimensions_of_bonding": 3, "is_polar": false, "nearest_neighbours_Å": {"Ca–N": 2.46, "Ca–Cl": 2.96, "Ca–I": 3.26}, "neighbours": {"Ca1 and Ca2": "3 N at 2.46 Å and 3 Cl at 2.96 Å [CaN₃Cl₃ octahedron, angles 77 to 98°]", "Ca3": "3 N at 2.46 Å, 3 Ca at 3.23 Å and 3 I at 3.26 Å [CaN₃I₃ octahedron, angles 69 to 98°]", "N1 and N2": "6 Ca at 2.46 Å", "I": "6 Ca at 3.26 Å", "Cl": "6 Ca at 2.96 Å"}, "lowest_mixture_of_other_formulas": [{"formula": "Ca2NCl", "space_group": "R-3m", "share_of_atoms": 0.667, "formation_energy_eV_per_atom": -1.828, "structure_is_from": "the Materials Project"}, {"formula": "Ca2NI", "space_group": "P6_3/mmc", "share_of_atoms": 0.333, "formation_energy_eV_per_atom": -1.38, "structure_is_from": "the Materials Project"}], "energy_above_that_mixture_meV_per_atom": 9}, "notes_on_the_results": {"notes": ["Through their 3 N and 3 Cl, Ca1 and Ca2 each share edges with 12 Ca, and corners with 6 Ca (Ca–N/Cl–Ca 180°). Through its 3 N and 3 I, Ca3 shares edges with 12 Ca, and corners with 6 Ca (Ca–N/I–Ca 180°).", "No moments survive from a start with parallel spins.", "The band gap is indirect, from Γ to M. The least direct gap lies at M."]}, "run_times": {"relaxation_and_ground_state": ["The learned potential PET-MAD, first guess at the structure, which DFT may not use (12 atoms): 12 s on 4 vCPUs (Intel Xeon).", "r²SCAN single point, 3 runs (12 atoms): from 9 s (27 k-points) to 20 s (200 k-points) on 4 vCPUs (Intel Xeon), summing to 45 s.", "r²SCAN relaxation (12 atoms, 36 k-points, 5 steps): 14 s on 4 vCPUs (Intel Xeon).", "r²SCAN single point with band energies, 2 runs (12 atoms, 36 k-points): 17 s (bands at 27 k-points) and 23 s (bands at 42 k-points) on 4 vCPUs (Intel Xeon).", "r²SCAN+SOC single point with band energies, 2 runs (12 atoms, 27 k-points): 14 s (bands at 8 k-points) and 20 s (with a search for the band edges over many further k-points) on 16 vCPUs (AMD EPYC).", "Together these used 16 vCPU-minutes."]}}